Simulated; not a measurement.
{"formula": "Sr3Au2Al7", "space_group": "R-3m", "property": "optical response and colour of a metal", "method": {"name": "r²SCAN", "program": "dft", "known_error": "In our tests on 21 metals, its reflectance near 633 nm missed the measured one by 4 percentage points in the median, but by 19 to 28 in copper, TiN and AuAl₂, and in an earlier test by 38 in VN."}, "notes": ["The spectrum is that of independent particles, without local fields or spin–orbit coupling. The free electrons' damping isn't calculated, but taken as 0.1 eV. The transitions between bands are smeared by 0.1 eV, and their lifetimes, which would smooth peaks and dips, are left out.", "A reflectance is a flat surface's at normal incidence, and the colour is that of its mirror reflection in daylight. They and ε are means over polarisations. The film is free-standing and has that mean ε, and the sunlight is AM1.5G. The sphere is far smaller than the wavelength, and a value for a range is a mean over photon energy. The dip is the lowest clear local minimum from 390 to 750 nm, and its place is only rough.", "The lowest plasmon is taken as the first energy at which ε₁ rises through zero with an ε₂ under 2, or under 5 if that zero is sharp. The strongest peak of energy loss can lie far higher. Over 8 eV ε₁ often grazes zero, so the plasmon can be many eV wide, and another zero could have counted. Its energy hasn't been tested against measurement."], "structure": {"cell": {"a": 5.78, "c": 27.023}, "sites": [["Sr", "3a", 0, 0, 0], ["Sr", "6c", 0, 0, 0.1439], ["Au", "6c", 0, 0, 0.3365], ["Al", "3b", 0, 0, 0.5], ["Al", "18h", 0.1633, 0.8367, 0.2548]], "relaxed_in": "r²SCAN", "starting_structure": "a calculated one from the Alexandria database"}, "values": {"unscreened_plasma_energy_of_free_electrons_eV": 4.55, "least_unscreened_plasma_energy_over_polarisations_eV": 3.79, "polarisation_of_plasmon_and_onset": "across c", "lowest_plasmon_eV": 12.41, "interband_onset_eV": null, "reflectance_percent": {"450 nm": 56, "550 nm": 59, "633 nm": 62, "650 nm": 63}, "permittivity_at_633_nm": {"ε1": -7.9, "ε2": 19}, "dip_in_reflectance": {"wavelength_nm": 410, "reflectance_percent": 53}, "interband_ε2": {"0.5 eV": 81, "0.75 eV": 50, "1 eV": 37, "1.25 eV": 28, "1.5 eV": 23, "2 eV": 18, "3 eV": 12, "5 eV": 4.3}, "plasmonic_quality_−ε1/ε2_at_633_nm": 0.43, "colour_CIELAB": {"L*": 81, "a*": 1, "b*": 3, "C*": 3}, "sunlight_absorbed_by_an_opaque_piece_percent": 35, "daylight_through_a_10_nm_film_percent": 25, "width_of_hyperbolic_range_eV": 0.0, "absorption_of_a_small_sphere_in_water_um2_per_um3": {"400 to 700 nm": 18, "700 to 1350 nm": 5.0}, "mean_interband_ε2_from_800_to_2500_nm": 40}, "ground_state": {"method": "r²SCAN", "program": "dft", "energy_above_hull_meV_per_atom": 61, "magnetic_order": "none"}, "notes_on_the_results": {"notes": ["The free electrons' plasma energy is 4.55 eV (4.9 across c and 3.8 along c). The plasmon is given for light polarised across c, where the crystal conducts best. With the transitions between bands, the lowest plasmon lies at 12.41 eV, where that polarisation's ε₁ rises through zero and ε₂, with the free electrons' part, is 0.76.", "For light polarised across c, the ε₂ of the transitions between bands is already over 1 at 0.3 eV, the lowest energy that is looked at, so no onset is given. A clear window, in which it stays under 1 just above the plasmon, is looked for only where the plasmon lies under 5 eV.", "The absorption of a small sphere of it in water has no strong, clear peak between 0.5 and 5 eV, but rises to 117 μm² per μm³ by 5 eV. The sphere's plasmon needs ε₁ near −3.5 and a small ε₂."]}, "run_times": {"this_property": ["r²SCAN single point with independent-particle optics (12 atoms, 256 k-points, 136 bands, k·p interpolation between the k-points): 85 s on 4 vCPUs (AMD EPYC)."]}}